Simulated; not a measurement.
{"formula": "BaMoO4", "space_group": "I4_1/a", "property": "band gap under pressure", "method": {"name": "r²SCAN, from cells of slightly less and more volume with the shape and atoms relaxed, at 0 K", "program": "dft", "known_error": "In our tests of r²SCAN on nine mostly stiff crystals without moments, the gap's dE/d ln V was on average 1.0 eV from the measured one and its dE/dP 7 meV per GPa, though a soft crystal's error per GPa can be many times that."}, "notes": ["The remaining notes are on the crystal's structure and ground state.", "In a wide-gap oxide of Ti, V, Nb, Ta, Mo or W, the gap in r²SCAN is typically 0 to 15% below the measured edge of absorption, by our tests."], "caution": "Some of these results are doubtful; see the notes after them.", "values": {"gap_slope_with_pressure_meV_per_GPa": 1.2, "gap_slope_with_log_volume_eV": -0.08, "least_direct_gap_slope_with_log_volume_eV": -0.08, "hydrostatic_bulk_modulus_GPa": 63.2}, "measured": ["The measured bulk modulus is 56 GPa, with its pressure derivative fixed at 4, by x-ray diffraction under pressure, on a powder (Panchal et al., arXiv:cond-mat/0505443, 2005).", "Crystals usually soften as they warm, so a modulus that is measured at room temperature tends to lie below the true one at 0 K.", "Measured: bulk modulus 56 GPa (scheelite, high-pressure synchrotron powder X-ray diffraction)."], "structure": {"origin_choice": 2, "cell": {"a": 5.615, "c": 12.761}, "sites": [["Ba", "4a", 0, 0.25, 0.125], ["Mo", "4b", 0, 0.25, 0.625], ["O", "16f", 0.1209, 0.0177, 0.7025]], "relaxed_in": "r²SCAN", "starting_structure": "a measured one from the Crystallography Open Database"}, "ground_state": {"method": "r²SCAN", "program": "dft", "energy_above_hull_meV_per_atom": 0, "band_gap_eV": 4.51, "magnetic_order": "none"}, "notes_on_the_results": {"notes": ["With 2% less and more volume (steps of 0.02 in ln V), and the shape and atoms relaxed, the pressure changes by +1.32 and −1.20 GPa, which is a bulk modulus of 63.2 GPa. Each 1% of volume changes a by 0.29% and c by 0.43%.", "The r²SCAN gap changes by +2 meV when squeezed and by −1 meV when stretched, so dE/d ln V is −0.08 eV and dE/dP is 1.2 meV per GPa.", "The gap stays direct, so the least direct gap has nearly the same slope.", "A slope of under 1 eV in the volume is within the method's error, so even its sign is unsure.", "The remaining notes are on the crystal's structure and ground state.", "Learned potentials relaxed some other structures of this formula and put them higher, and DFT didn't calculate them, so one may still be lower."]}, "run_times": {"this_property": ["r²SCAN relaxation in a fixed cell, 5 runs (12 atoms, 200 k-points): from 5 s (1 step) to 22 s (4 steps) on 16 vCPUs (Intel Xeon), summing to 62 s.", "r²SCAN single point with band energies, 3 runs (12 atoms, 4×4×4 k-mesh): from 17 s (bands at 24 k-points) to 23 s (bands at 44 k-points) on 4 vCPUs (Intel Xeon), summing to 63 s.", "Together these used 21 vCPU-minutes."]}}